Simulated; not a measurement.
{"formula": "Sc5PdGa2", "space_group": "I4/mcm", "property": "Bader charges", "method": {"name": "r²SCAN, with Bader's analysis of the density", "program": "our DFT code", "known_error": "In our tests on over 100 crystals, our DFT code's and VASP's mean charges of an element differed by 0.01 e in the median, and by about 0.3 e at most, in perchlorates, where our DFT code's match a calculation with all the electrons."}, "notes": ["Sites are numbered by element in the order of the structure's list, and are given only where an element's atoms differ by 0.05 e or more.", "A Bader charge is not an oxidation state: in a salt it's usually smaller, and in an alloy it also counts how the atoms share the space.", "Our own script averages the atoms' charges, and gives any maximum of the density on a bond between two like atoms of a non-metal or metalloid to those atoms.", "Electrons between the atoms, as in an electride, count as an atom's unless the density has a maximum there."], "structure": {"cell": {"a": 7, "c": 13.457}, "sites": [["Sc", "4c", 0, 0, 0], ["Sc", "16l", 0.1703, 0.6703, 0.148], ["Pd", "4a", 0, 0, 0.25], ["Ga", "8h", 0.374, 0.874, 0]], "relaxed_in": "r²SCAN", "starting_structure": "a calculated one from the Alexandria database"}, "values": {"mean_charges_e": {"Sc": 1.37, "Pd": -2.85, "Ga": -1.99}, "charges_of_unlike_sites_e": {"Sc1": 1.43, "Sc2": 1.35}, "mean_basin_volumes_Å3": {"Sc": 13.9, "Pd": 38.7, "Ga": 28.4}}, "ground_state": {"method": "r²SCAN", "program": "our DFT code", "energy_above_hull_meV_per_atom": 62, "magnetic_order": "none"}, "run_times": {"this_property": ["Our DFT code, r²SCAN single point with Bader charges (16 atoms, 245 k-points): 95 s on 4 vCPUs (Intel Xeon)."]}}